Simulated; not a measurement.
{"formula": "SrMnIrP2", "space_group": "I-4m2", "property": "magnetic moments under pressure", "method": {"name": "r²SCAN, from cells of slightly less and more volume with the shape and atoms relaxed, at 0 K", "program": "dft", "known_error": "In our tests of r²SCAN on three strongly magnetic metals, the net moment's fall with pressure was within 12% of the measured one in two of them, but three times too small in YFe₂, and in 29 crystals whose d ln m/d ln V was 1 or more, another meta-GGA found no magnetic order in half, and typically differed by a factor of two in the rest."}, "notes": ["The values leave out spin–orbit coupling.", "The remaining notes are on the crystal's structure and ground state.", "r²SCAN can give a metal moments that are too large, or that the real one lacks, and can choose the wrong order."], "values": {"log_moment_slope_with_log_volume": 1.0, "hydrostatic_bulk_modulus_GPa": 74.8}, "structure": {"cell": {"a": 3.953, "c": 11.882}, "sites": [["Sr", "2a", 0, 0, 0], ["Mn", "2c", 0, 0.5, 0.25], ["Ir", "2d", 0, 0.5, 0.75], ["P", "4e", 0, 0, 0.3571]], "relaxed_in": "r²SCAN", "starting_structure": "a calculated one from the Alexandria database"}, "ground_state": {"method": "r²SCAN", "program": "dft", "energy_above_hull_meV_per_atom": 98, "magnetic_order": "antiferromagnetic"}, "notes_on_the_results": {"notes": ["With 2% less and more volume (steps of 0.02 in ln V), and the shape and atoms relaxed, in the same magnetic order, the pressure changes by +1.54 and −1.45 GPa, which is a bulk modulus of 74.8 GPa. Each 1% of volume changes a by 0.32% and c by 0.36%.", "The integral of the spin density's size, which is 0.75 μB per atom, changes by −2.16% when squeezed and by +1.84% when stretched, so d ln m/d ln V is 1.00."]}, "run_times": {"this_property": ["r²SCAN relaxation in a fixed cell, 8 runs (10 atoms, 504 k-points, spin-polarised): from 18 s (1 step) to 93 s (3 steps) on 16 vCPUs (AMD EPYC), summing to 4.2 min."]}}